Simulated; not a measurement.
{"formula": "SrCa2Ir", "space_group": "Pnma", "property": "plasma frequency and Fermi velocity", "method": {"name": "r²SCAN", "program": "The DFT code and BoltzTraP2 26.3.1", "known_error": "In our tests on 28 metals, its plasma frequencies missed the measured ones by 13% in the median and were mostly too high, most of all in the magnets Fe and FeSn, at 1.7 and 2.6 times the measured."}, "notes": ["BoltzTraP2 interpolated the bands from 1352 irreducible k-points. The sums over the Fermi surface are at 300 K, without spin–orbit coupling. The plasma frequency is Drude's, unscreened. All electrons are taken to have one mean free path λ, which isn't calculated. Correlations that make electrons heavier are left out."], "values": {"plasma_frequency_eV": 2.35, "rms_fermi_velocity_1e5_m_per_s": 3.47, "resistivity_times_mean_free_path_1e-16_ohm_m2": 32.6, "lowest_plasma_frequency_eV": 1.88, "highest_plasma_frequency_eV": 2.72, "resistivity_times_mean_free_path_along_best_axis_1e-16_ohm_m2": 24.8, "resistivity_times_mean_free_path_along_worst_axis_1e-16_ohm_m2": 47.4}, "structure": {"cell": {"a": 8.053, "b": 9.397, "c": 6.425}, "sites": [["Sr", "4c", 0.0376, 0.25, 0.1197], ["Ca", "8d", 0.164, 0.0665, 0.6474], ["Ir", "4c", 0.3776, 0.25, 0.9285]], "relaxed_in": "r²SCAN", "starting_structure": "a calculated one from the Alexandria database"}, "ground_state": {"method": "r²SCAN", "program": "dft", "energy_above_hull_meV_per_atom": 35, "magnetic_order": "none"}, "notes_on_the_results": {"notes": ["The plasma frequency is 2.72 eV along c, 2.38 along b and 1.88 along a, with a root mean square of 2.35. On their own k-mesh, these sums have 0.54 states per eV and atom at the Fermi level.", "The resistivity times λ is 24.8 × 10⁻¹⁶ Ω m² along c, 32.6 along b and 47.4 along a, with a harmonic mean of 32.6.", "The remaining notes are on the crystal's structure and ground state.", "Another structure of this formula, one from Alexandria in space group Cmcm, lies 8 meV per atom below the crystal."]}, "run_times": {"this_property": ["r²SCAN single point with band energies, 10 runs (16 atoms, 96 k-points): from 19 s (bands at 39 k-points) to 62 s (bands at 676 k-points) on 16 vCPUs, summing to 6.7 min.", "BoltzTraP2, band interpolation and Boltzmann transport, 5 runs (16 atoms, 7 bands): from 2 s (39 irreducible k-points) to 12 s (1,352 irreducible k-points) on 4 vCPUs (AMD EPYC), summing to 23 s.", "Together these used 1.8 vCPU-hours."]}}